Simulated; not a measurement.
{"formula": "Fr2PtS2", "space_group": "Immm", "property": "electric field gradients and quadrupole couplings", "method": {"name": "r²SCAN+rVV10", "program": "dft", "known_error": "In our tests on 74 crystals, 83 quadrupole couplings of various elements lay typically 10% from the measured ones, and within 25% four times in five, though small ones can be far off."}, "notes": ["The gradients are for atoms at rest. Vzz is the tensor's principal value of largest size. A coupling is the size of eQVzz/h, for the isotope's tabulated quadrupole moment Q (Stone, IAEA, INDC(NDS)-0833, 2021).", "Spin–orbit coupling is left out, which can move the gradients at and beside Pt. In our tests it moved some heavy elements' by next to nothing, and Bi's in Bi₂Se₃ by over half.", "We haven't compared a gradient at Fr with measurement, so the known error doesn't cover it.", "The remaining notes are on the crystal's structure and ground state.", "Nearly all the compounds of Fr from which the hull is built are copies of like elements' compounds, so a missing competing phase is likelier than usual.", "The gap in r²SCAN+rVV10 is typically 20 to 30% too narrow, by our tests."], "structure": {"cell": {"a": 3.726, "b": 7.496, "c": 10.622}, "sites": [["Fr", "4i", 0, 0, 0.3082], ["Pt", "2b", 0, 0.5, 0.5], ["S", "4g", 0, 0.2002, 0]], "relaxed_in": "r²SCAN+rVV10", "starting_structure": "a guess, made by putting other elements into another crystal's structure, with its cell estimated from like compounds, by learned potentials and a fit to DFT's volumes"}, "values": {"sites": {"Fr": {"Vzz_1e21_V_per_m2": -20.1, "asymmetry": 0.71}, "Pt": {"Vzz_1e21_V_per_m2": null}, "S": {"Vzz_1e21_V_per_m2": -11.3, "asymmetry": 0.62, "Vzz_axis": "along c", "isotope": "33S", "quadrupole_coupling_size_MHz": 19.0, "highest_NQR_line_MHz": 10.1}}}, "ground_state": {"method": "r²SCAN+rVV10", "program": "dft", "energy_above_hull_meV_per_atom": 0, "magnetic_order": "none"}, "notes_on_the_results": {"notes": ["In 10²¹ V/m², Vzz comes out as −9.91 (asymmetry 0.59) at Pt. That isn't given as a value, since it's what is left of large parts that cancel, on which our codes have disagreed.", "By Löwdin's projections, S's p orbital along the axis of Vzz holds 1.86 electrons, and the two across it 1.52 each on average. These counts move charge from anions to cations, so they compare only between sites with like neighbours, and to about 0.03 electron. In our tests such counts followed large changes of a gradient, but not always those of about 10%."]}, "run_times": {"this_property": ["r²SCAN+rVV10 single point with electric field gradients (5 atoms, 288 k-points): 14 s on 4 vCPUs (Intel Xeon).", "r²SCAN+rVV10 single point (5 atoms, 288 k-points): 22 s on 4 vCPUs (Intel Xeon).", "Together these used 2.4 vCPU-minutes."]}}